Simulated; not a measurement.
{"formula": "Tl3VSe4", "space_group": "I-43m", "property": "point defect", "of": {"defect": "Se vacancy"}, "method": {"name": "r²SCAN+rVV10 supercell at one k-point, searched from several starting structures in PBEsol, corrected for its size, and set against HSE06's band edges", "program": "VASP 6.6.1, with our DFT code for the band edges and the permittivity, and pydefect 0.10.1 for the correction", "known_error": "Seven anion vacancies' levels were 0.6 eV from measured ones on average; formation energies were 0.5 eV off for Schottky and Frenkel pairs, nearly all in halides, and a like calculation of neutral oxygen vacancies was 0.8 eV off."}, "notes": ["Charges from +2 to −2 were calculated, in a supercell of 48 atoms whose images lie 10.9 Å apart. There, at one mean-value k-point, away from Γ, VASP relaxed 13 defect structures with PBEsol, and then, with r²SCAN+rVV10, the best at each charge that the defect held. A relaxation stops, often at its first step in the second functional, once it is predicted to gain under 4 meV more in the first or 8 meV in the second, and that gain is counted. One that runs out of steps may have up to 50 meV left. The size correction (after Kumagai and Oba) uses a static permittivity of 21.", "Each charge's spin was chosen at a k-point that splits degenerate levels, and in PBEsol unless another came close there, so a higher one may be the true one.", "The remaining notes are on the crystal's structure and ground state.", "The gap in r²SCAN+rVV10 is typically 20 to 30% too narrow, by our tests."], "caution": "Some of these results are doubtful; see the notes after them.", "structure": {"cell": {"a": 7.729}, "sites": [["Tl", "6b", 0, 0.5, 0.5], ["V", "2a", 0, 0, 0], ["Se", "8c", 0.1703, 0.1703, 0.1703]], "relaxed_in": "r²SCAN+rVV10", "starting_structure": "a calculated one from the Materials Project"}, "values": {"stable_charges": null, "transition_levels": null, "formation_energy_with_fermi_level_at_valence_band_top_eV": null, "formation_energy_with_fermi_level_in_mid_gap_eV": null}, "ground_state": {"method": "r²SCAN+rVV10", "program": "our DFT code", "energy_above_hull_meV_per_atom": 0, "magnetic_order": "none"}, "notes_on_the_results": {"notes": ["The band edges are HSE06's, by our DFT code, 2.3 eV apart. Aligned by the mean electrostatic potential, HSE06's valence-band top lies 0.17 eV below r²SCAN+rVV10's, and its conduction-band bottom 0.37 eV above r²SCAN+rVV10's, whose gap is 1.76 eV with the supercell's settings. These values leave out spin–orbit coupling, which narrows the ground state's gap by 0.02 eV. Unless it is said below, a deep level stays put while those edges move, so its depth changes by that edge's shift.", "The defect's levels aren't settled, since at a charge of −1 a run didn't finish or didn't settle.", "The study goes on without counting those runs of the defect, so none of the numbers below is settled. As the Fermi level rises through the gap, the defect's charge goes from +2 to +1, then 0, then −1. (+2/+1) lies 0.32 eV above the valence-band top and 1.99 eV below the conduction-band bottom. (+1/0) lies 1.36 eV above the valence-band top and 0.94 eV below the conduction-band bottom. (0/−1) lies 2.14 eV above the valence-band top and 0.16 eV below the conduction-band bottom. At a charge of −1 the electron has a wide orbital made of the band's own states, so that electron's energy is counted from the conduction-band bottom, and moves with it from r²SCAN to HSE06.", "At a charge of +2, its nearest V (at first 2.28 Å away) moves about 0.05 Å outwards. At a charge of +1, with one unpaired electron and 77% of the atoms' spin on one V, its nearest V (at first 2.28 Å away) moves about 0.2 Å outwards. At a charge of 0, with two unpaired electrons and 83% of the atoms' spin on one V, its nearest V (at first 2.28 Å away) moves about 0.2 Å outwards. At a charge of −1, with three unpaired electrons and 62% of the atoms' spin on one V, its nearest V (at first 2.28 Å away) moves about 0.1 Å outwards.", "Formation energy, not settled: 1.88 eV with the Fermi level in mid-gap (0.41 eV at the valence-band top and 1.93 eV at the conduction-band bottom), under the conditions of growth that favour the defect most, with a chemical potential, counted from the element at 0 K, of −0.59 eV for Se, in equilibrium with solid Tl₂Se (structure by analogy) and solid V₃Se₄ from the Materials Project. Under the conditions that favour it least, it costs 0.59 eV more.", "At a charge of 0 the defect can capture a hole from the valence-band top, which frees 1.36 eV. Its luminescence isn't settled, since its levels aren't, so these numbers are only for information. The atoms then move, by 5.1 amu^½ Å in mass-weighted distance, and give 0.39 eV to phonons, so the emission peaks at 0.97 eV. Of that relaxation, 0.12 eV is the correction for the cell's size, mostly for the ions' polarisation beyond it. The motion and its forces are only those within the cell. By the forces that set off that motion, the phonons' mean energy is 20 meV, and so the Huang–Rhys factor is 19. That makes the band 0.21 eV wide at half its height in the cold, and 0.34 eV at 300 K. The two states' parabolas cross 0.61 eV up, which is the classical barrier to capture without light. Any error in HSE06's gap passes into these energies.", "At a charge of −1 at least one starting structure didn't settle, or rearranged the whole cell, and is left out."]}, "run_times": {"this_property": ["Our DFT code, r²SCAN single point, 2 runs (8 atoms): 6 s (4×4×4 k-mesh) and 10 s (6×6×6 k-mesh) on 4 vCPUs (AMD EPYC).", "Our DFT code, r²SCAN single point with band energies, 2 runs (8 atoms, 4×4×4 k-mesh): 10 s (bands at 19 k-points) and 11 s (bands at 7 k-points) on 4 vCPUs (AMD EPYC).", "Our DFT code, HSE06 single point (8 atoms, 4×4×4 k-mesh): 25 s on 16 vCPUs (Intel Xeon).", "Our DFT code, r²SCAN single point with band energies (8 atoms, 5×5×5 k-mesh, bands at 4 k-points): 14 s on 4 vCPUs (Intel Xeon).", "Our DFT code, r²SCAN DFPT Γ-point phonons, permittivity and Born charges with their ground state (8 atoms, 4×4×4 k-mesh, further k-points of its own for the field's response): 1.7 min on 4 vCPUs (Intel Xeon).", "pydefect, finite-size charge corrections, 16 runs: 1 to 2 s each on 4 vCPUs, summing to 25 s.", "Its runs, timed or not, include those on the perfect crystal, and any on an element, but not those behind its hull of competing phases."]}}